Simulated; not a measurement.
{"formula": "Ti4CuAl3", "space_group": "Pmma", "property": "magnetic ground state among collinear orders", "method": {"name": "r²SCAN", "program": "dft", "known_error": "On metals with no moment on V to Ni or in an f shell in our tests, it told rightly whether a magnet has a net moment or is an antiferromagnet in 4 of 7, gave moments to 7 of 18 that have no magnetic order, and made weak magnets' moments several times too large. Its competing phases and elements may have used any of our builds. Put on one zero, their energies agreed within 0.13 meV per atom in nine of ten, but about one magnetic run in fifty ended in another state."}, "notes": ["The moments are spins alone, and a site's is that within a sphere whose radius is about 0.4 of its atom's shortest bond.", "A label such as Ti1 counts that element's sites, in the structure's order.", "r²SCAN can give a metal moments that are too large, or that the real one lacks, and can choose the wrong order."], "caution": "Some of these results are doubtful; see the notes after them.", "structure": {"cell": {"a": 9.175, "b": 5.567, "c": 4.918}, "sites": [["Ti", "4g", 0, 0.2464, 0], ["Ti", "4k", 0.25, 0.2425, 0.314], ["Cu", "2c", 0, 0, 0.5], ["Al", "2d", 0, 0.5, 0.5], ["Al", "2e", 0.25, 0, 0.8099], ["Al", "2f", 0.25, 0.5, 0.8169]], "relaxed_in": "r²SCAN", "starting_structure": "a calculated one from the Alexandria database"}, "values": {"magnetic_order": "antiferromagnetic", "kind_of_order_is_decided_in_this_method": true, "net_moment_μB_per_formula_unit": 0.0, "site_moments_μB": {"Ti1": [0.74, -0.74], "Ti2": [0.68, -0.68]}, "list_of_orders": [{"order": "the ground state's order (spins opposed in none of the Ti2–Ti2 pairs at 2.75 Å, none of the Ti1–Ti2 pairs at 2.76 Å, none of the Ti1–Ti1 pairs at 2.78 Å, all at 2.82 Å and all of the Ti1–Ti2 pairs at 4.07 Å)", "energy_meV_per_magnetic_atom": -8.0}, {"order": "spins opposed in none of the Ti2–Ti2 pairs at 2.75 Å, none of the Ti1–Ti2 pairs at 2.76 Å, none of the Ti1–Ti1 pairs at 2.78 Å, all at 2.82 Å and none of the Ti1–Ti2 pairs at 4.07 Å", "energy_meV_per_magnetic_atom": -5.0}, {"order": "parallel spins", "energy_meV_per_magnetic_atom": 0}, {"order": "spins opposed in all of the Ti2–Ti2 pairs at 2.75 Å, none of the Ti1–Ti2 pairs at 2.76 Å, all of the Ti1–Ti1 pairs at 2.78 Å, none at 2.82 Å and all of the Ti1–Ti2 pairs at 4.07 Å", "energy_meV_per_magnetic_atom": 5.3}]}, "ground_state": {"method": "r²SCAN", "program": "dft", "energy_above_hull_meV_per_atom": 42}, "notes_on_the_results": {"notes": ["By their coarse meshes of k-points, the list's energies can be several meV off.", "Spins are parallel out to 2.77 Å, and opposed in all of the Ti1–Ti1 pairs at 2.82 Å and in all of the Ti2–Ti2 pairs at 2.87 Å.", "This is the lowest state found from 55 collinear starts. The list's distances and energies, per Ti, are from rougher runs with fewer k-points, on the structure relaxed from parallel spins. With the two compared states relaxed and with the full k-points, this state lies 10.1 meV per Ti below parallel spins. The list leaves out further states, from 0.0 up."]}}